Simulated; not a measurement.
{"formula": "MgPdSb", "space_group": "F-43m", "property": "Mössbauer parameters", "of": {"nucleus": "121Sb"}, "method": {"name": "r²SCAN", "program": "dft", "known_error": "In our tests its isomer shifts missed 16 measured ones by 0.5 mm/s on average, and its quadrupole couplings missed 83 measured ones of various elements, three of them Sb's, by 10% in the median."}, "notes": ["The parameters are for atoms at rest.", "The isomer shift is against InSb, from the density at the nucleus by a straight line that is fitted to measured shifts. In our tests that line put InSb itself at +0.47 mm/s, and not at zero. How well it ranks similar crystals hasn't been tested.", "The values leave out spin–orbit coupling."], "values": {"sites": {"Sb": {"isomer_shift_mm_per_s": 1.1, "quadrupole_coupling_mm_per_s": 0}}}, "structure": {"cell": {"a": 6.295}, "sites": [["Mg", "4a", 0, 0, 0], ["Pd", "4c", 0.25, 0.25, 0.25], ["Sb", "4b", 0.5, 0.5, 0.5]], "relaxed_in": "r²SCAN", "starting_structure": "a calculated one from the Materials Project"}, "ground_state": {"method": "r²SCAN", "program": "dft", "energy_above_hull_meV_per_atom": 0, "magnetic_order": "none"}, "notes_on_the_results": {"notes": ["By Löwdin's projections, Sb's valence shell holds 1.71 s and 4.04 p electrons. These counts move charge from anions to cations, so they compare only between sites with like neighbours, and to about 0.03 electron. In a few test crystals an s electron was worth about −19 mm/s of shift, and a p electron +1."]}, "run_times": {"this_property": ["r²SCAN single point with electric field gradients, 2 runs (3 atoms): 13 s (18×18×18 k-mesh) and 27 s (25×25×25 k-mesh) on 4 vCPUs.", "r²SCAN single point (3 atoms, 15×15×15 k-mesh): 11 s on 4 vCPUs (Intel Xeon).", "Together these used 3.4 vCPU-minutes."]}}